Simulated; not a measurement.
{"molecule": "Mo(PhEt)(CO)2", "what": "The cross section and rate for the ionisation of dicarbonyl(ethylbenzene)molybdenum by electrons, with its polarisability, in the gas", "formula": "C10H10MoO2", "ligands": {"PhEt": "ethylbenzene", "CO": "carbonyl"}, "about": "Each species is calculated as one molecule in vacuum, in its lowest form found. Molecules are chosen to fill series, and some have never been made.", "series": ["The ions of Mo(CO)2L (L neutral), in the gas", "The ions of Mo(PhEt)(CO)ₙ, in the gas"], "method": {"structure": "The lowest form found of the neutral, a singlet, from starts that the learned potential OrbMol-v2 proposed. It was relaxed in ωB97X-D3(BJ), in PySCF.", "cross_section": "The binary-encounter-Bethe (BEB) model of Kim and Rudd (Phys. Rev. A 50, 3954), a formula with no fitted constant, on the binding and kinetic energies of Hartree–Fock orbitals from PySCF 2.15.1. Those are in def2-TZVP. The level with the largest share (79%) of the orbital that ωB97X-D3(BJ)'s ion lacks is moved to ωB97M-V's vertical ionisation energy, as is any that lies above that, and the others keep Hartree–Fock's energies, which are often too deep. The rates depend strongly on those levels, so they're rougher than the peak. It's the total over all the ions that a collision gives, but leaves out excitation followed by autoionisation. Orbitals of like energies are listed together. Atoms beyond Ne have that basis uncontracted, and SBKJC core potentials, after Huo and Kim (Chem. Phys. Lett. 319, 576). Ionisation from those cores is left out.", "on_G₀W₀'s_levels": "The same sum, on ωB97X-D3(BJ)'s orbitals in that basis, with their binding energies from PySCF's G₀W₀ (density-fitted, by analytic continuation), and with no level moved. Each estimates a band of the photoelectron spectrum, without spin–orbit coupling, though beyond about 20 eV a real band often breaks up into satellites. Levels that DFT puts deeper than 40 eV only keep DFT's energies, and are marked so. A level's make-up is Löwdin's, in the free atoms' orbitals.", "dipole_and_polarisability": "ωB97M-V without its VV10 term, in PySCF, with all electrons in x2c-TZVPPall and diffuse functions. The polarisability is the electronic part alone, from the dipole in small static fields."}, "checks_against_measurements": ["On 1 measured peak cross section of a transition metal's compound, BEB on Hartree–Fock's levels is off by 0.30 Å² (2.0%), but that is too few to judge. BEB on G₀W₀'s levels is off by 9.7%.", "The rates, and the cross sections away from the peak, aren't checked.", "On 23 measured first photoelectron bands of transition metals' compounds (mostly closed shells), G₀W₀ is off by a mean of 0.25 eV (2.6%) and at most 0.7 eV, which passes the limit of 5% that was set beforehand. Their deeper levels aren't checked.", "On 16 measured polarisabilities (of hydrides, halides, three metallocenes and OsO4), ωB97M-V is off by a mean of 0.31 Å³ (3.6%), which passes the limit of 6% that was set beforehand, as do its trends. It had no case like this one, so this counts as unchecked."], "vertical_ionisation_energy_eV": {"ωB97M-V": 6.78, "PBE0-D3(BJ)": 6.91, "r²SCAN-D4": 6.98, "B2GP-PLYP-D3(BJ)": 7.12}, "Hartree–Fock_orbitals_[binding_eV,kinetic_eV,electrons]": [[7.2, 39.9, 2], [7.5, 42.5, 2], [7.9, 47.0, 2, "moved to the ionisation energy"], [10.9, 32.3, 2], [11.2, 30.7, 2], [13.4, 36.8, 2], [13.5, 31.5, 2], [13.7, 31.7, 2], [14.2, 35.0, 2], [14.6, 32.6, 2], [15.2, 36.7, 2], [15.6, 49.1, 2], [16.1, 44.6, 6], [16.3, 49.7, 4], [16.8, 35.2, 4], [17.1, 37.1, 2], [17.9, 33.5, 4], [19.6, 27.4, 2], [20.8, 67.4, 4], [22.0, 36.4, 2], [23.3, 37.9, 2], [24.0, 36.9, 2], [27.4, 39.1, 2], [28.3, 41.5, 2], [29.5, 38.5, 2], [32.0, 39.2, 2], [39.6, 76.9, 4], [49.3, 49.0, 6], [80.3, 32.5, 2], [306.8, 436.0, 20], [560.7, 794.4, 4]], "BEB_cross_section_Å²": {"8 eV": 0.606, "10 eV": 2.05, "12 eV": 3.51, "15 eV": 5.94, "20 eV": 11.3, "30 eV": 19.9, "50 eV": 27.2, "70 eV": 29.0, "100 eV": 28.5, "200 eV": 22.9, "500 eV": 13.6, "1000 eV": 8.3}, "its_peak": {"eV": 76, "Å²": 29.1}, "BEB_rate_coefficient_for_Maxwellian_electrons_m³_per_s": {"kT = 2 eV": {"value": 2.2e-15, "with_the_methods'_highest_and_lowest_ionisation_energies": [2e-15, 2.2e-15]}, "kT = 3 eV": {"value": 1.1e-14, "with_the_methods'_highest_and_lowest_ionisation_energies": [1e-14, 1.1e-14]}, "kT = 5 eV": {"value": 5e-14, "with_the_methods'_highest_and_lowest_ionisation_energies": [4.8e-14, 5e-14]}, "kT = 10 eV": {"value": 2.1e-13, "with_the_methods'_highest_and_lowest_ionisation_energies": [2.1e-13, 2.1e-13]}}, "on_G₀W₀'s_levels": {"G₀W₀_levels_[binding_eV,kinetic_eV,electrons,make-up]": [[6.9, 44.6, 4, "65% Mo 4d, 23% C 2p"], [7.1, 45.7, 2, "61% Mo 4d, 22% C 2p"], [10.3, 34.5, 2, "83% C 2p"], [10.6, 32.7, 2, "84% C 2p"], [12.4, 35.1, 4, "65% C 2p, 32% H 1s"], [12.7, 35.1, 4, "70% C 2p"], [13.3, 35.2, 2, "64% C 2p, 22% H 1s"], [13.5, 44.0, 2, "50% C 2p"], [13.8, 45.0, 2, "41% C 2p, 22% O 2p"], [14.3, 50.7, 6, "58% O 2p, 34% C 2p"], [14.6, 37.9, 4, "58% C 2p"], [14.6, 47.5, 2, "47% O 2p, 41% C 2p"], [15.3, 34.1, 4, "65% C 2p"], [16.1, 33.9, 4, "64% C 2p, 22% H 1s"], [17.6, 38.9, 2, "43% C 2p"], [17.6, 61.1, 4, "41% O 2p, 20% C 2s"], [19.4, 36.6, 2, "47% C 2p, 27% C 2s"], [20.2, 38.5, 2, "51% C 2p, 31% C 2s"], [21.0, 37.8, 2, "39% C 2s, 35% C 2p"], [23.8, 41.2, 4, "56% C 2s, 25% C 2p"], [25.2, 39.2, 2, "61% C 2s, 22% C 2p"], [26.9, 39.8, 2, "68% C 2s"], [33.1, 78.0, 4, "58% O 2s"], [44.1, 49.2, 6, "96% Mo 4p", "DFT's"], [71.0, 32.9, 2, "93% Mo 4s", "DFT's"], [280.7, 435.4, 20, "99% C 1s", "DFT's"], [524.1, 793.7, 4, "100% O 1s", "DFT's"]], "BEB_cross_section_Å²": {"8 eV": 0.779, "10 eV": 2.27, "12 eV": 3.88, "15 eV": 7.13, "20 eV": 14.0, "30 eV": 23.9, "50 eV": 31.8, "70 eV": 33.5, "100 eV": 32.6, "200 eV": 25.9, "500 eV": 15.3, "1000 eV": 9.29}, "its_peak": {"eV": 74, "Å²": 33.5}, "BEB_rate_coefficient_for_Maxwellian_electrons_m³_per_s": {"kT = 2 eV": 2.6e-15, "kT = 3 eV": 1.3e-14, "kT = 5 eV": 6e-14, "kT = 10 eV": 2.6e-13}, "agreement": "Its first level, at 6.84 eV, is 1% above ωB97M-V's vertical ionisation energy. Its peak is 15% above that on Hartree–Fock's levels, and its rate at kT = 3 eV is 18% above theirs."}, "in_ωB97M-V": {"dipole_moment_D": 4.11, "mean_polarisability_Å³": 24.3}, "atoms_in_ωB97X-D3(BJ)_Å": "Mo 0.000 0.000 0.000; C 0.533 -3.918 2.666; C 1.059 -2.815 1.742; C 0.004 -1.773 1.461; C -0.932 -1.971 0.395; C -1.950 -1.006 0.138; C -2.079 0.143 0.987; C -1.111 0.377 1.976; C -0.064 -0.583 2.219; H 0.215 -3.502 3.636; H 1.309 -4.675 2.857; H -0.336 -4.427 2.220; H 1.938 -2.327 2.193; H 1.398 -3.252 0.788; H -0.866 -2.867 -0.224; H -2.662 -1.173 -0.671; H -2.866 0.877 0.804; H -1.150 1.293 2.569; H 0.674 -0.398 3.002; C -0.632 0.760 -1.723; O -1.087 1.134 -2.714; C 1.469 -0.894 -0.986; O 2.275 -1.521 -1.524", "run_times": ["ωB97X-D3(BJ) relaxations of a neutral species, with its vibrations, and its single points in four functionals and with spin–orbit coupling, and its ions at that structure, its Hartree–Fock orbitals and its dipole in small fields, in PySCF (23 atoms): 2,789 s on 16 vCPUs (AMD EPYC).", "ωB97X-D3(BJ) single points of a neutral and its cation, with the neutral's Hartree–Fock orbitals and G0W0 levels, in PySCF (23 atoms): 468 s on 16 vCPUs (AMD EPYC)."]}